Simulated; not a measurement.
{"formula": "CaScRh4", "space_group": "F-43m", "property": "plasma frequency and Fermi velocity", "method": {"name": "r²SCAN", "program": "The DFT code and BoltzTraP2 26.3.1", "known_error": "In our tests on 28 metals, its plasma frequencies missed the measured ones by 13% in the median and were mostly too high, most of all in the magnets Fe and FeSn, at 1.7 and 2.6 times the measured."}, "notes": ["BoltzTraP2 interpolated the bands from 73 irreducible k-points. The sums over the Fermi surface are at 300 K, without spin–orbit coupling. The plasma frequency is Drude's, unscreened. All electrons are taken to have one mean free path λ, which isn't calculated. Correlations that make electrons heavier are left out."], "values": {"plasma_frequency_eV": 4.64, "rms_fermi_velocity_1e5_m_per_s": 4.74, "resistivity_times_mean_free_path_1e-16_ohm_m2": 11.4}, "structure": {"cell": {"a": 7.392}, "sites": [["Ca", "4a", 0, 0, 0], ["Sc", "4c", 0.25, 0.25, 0.25], ["Rh", "16e", 0.6248, 0.6248, 0.6248]], "relaxed_in": "r²SCAN", "starting_structure": "a calculated one from the Alexandria database"}, "ground_state": {"method": "r²SCAN", "program": "dft", "energy_above_hull_meV_per_atom": 40, "magnetic_order": "none"}, "notes_on_the_results": {"notes": ["On their own k-mesh, these sums have 0.62 states per eV and atom at the Fermi level."]}, "run_times": {"this_property": ["r²SCAN single point with band energies, 3 runs (6 atoms, 432 k-points): from 8 s (bands at 35 k-points) to 31 s (bands at 320 k-points) on 4 vCPUs (AMD EPYC), summing to 50 s.", "BoltzTraP2, band interpolation and Boltzmann transport, 2 runs (6 atoms, 4 bands): 7 s (35 irreducible k-points) and 7 s (73 irreducible k-points) on 4 vCPUs (AMD EPYC).", "Together these used 4.3 vCPU-minutes."]}}